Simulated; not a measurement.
{"formula": "P2O3", "space_group": "P2_1", "property": "relaxed structure and formation energy", "method": {"name": "r²SCAN+rVV10", "program": "dft", "known_error": "On layered crystals in our tests, it missed measured formation enthalpies by 0.08 eV per atom and volumes by 1.9% on average. Its competing phases and elements may have used any of our builds. Put on one zero, their energies agreed within 0.13 meV per atom in nine of ten, but about one magnetic run in fifty ended in another state."}, "notes": ["DFT took every step of the relaxation. No distortion of lower symmetry was looked for, except any that an order of spins or orbitals brings, so the crystal may be unstable against one.", "The hull is built from a list of measured and predicted phases of these elements, in the same method. Most of those were relaxed by a learned potential and then loosely by DFT, which in a few left the potential's cell as it was.", "A label such as P1 counts that element's sites, in the structure's order.", "The formation energy is relative to black P (measured enthalpies usually start from red P or else from white P, which lies higher) and O₂ molecules.", "The gap in r²SCAN+rVV10 is typically 20 to 30% too narrow, by our tests."], "caution": "Some of these results are doubtful; see the notes after them.", "values": {"formation_energy_eV_per_atom": -1.652, "energy_above_hull_meV_per_atom": 165, "cohesive_energy_eV_per_atom": 4.78, "band_gap_eV": 3.25, "gap_is_direct": false, "least_direct_gap_eV": 3.34, "density_g_per_cm3": 2.61, "volume_Å3_per_atom": 13.98, "magnetic_order": "none", "dimensions_of_bonding": 2, "is_polar": true, "nearest_neighbours_Å": {"P–O": 1.62}, "neighbours": {"P1, P2, P3 and P4": "3 O at 1.62 to 1.66 Å", "O1, O2, O3, O4, O5 and O6": "2 P at 1.62 to 1.66 Å (131 to 136° apart)"}, "lowest_mixture_of_other_formulas": [{"formula": "P2O5", "space_group": "Pnma", "share_of_atoms": 0.84, "formation_energy_eV_per_atom": -2.163, "structure_is_from": "the Materials Project"}, {"formula": "P", "share_of_atoms": 0.16}], "energy_above_that_mixture_meV_per_atom": 165}, "measured": ["Measured on P4O6 (P21/m): cohesive energy 4393.7 kJ/mol, or 4.5538 eV per atom (enthalpy of atomisation at 298 K).", "Measured on P4O6 (P21/m): cohesive energy 4393.7 kJ/mol (enthalpy of atomisation at 298 K).", "Measured on P2O3 (monoclinic, P21/m): density 2.135 g/cm³.", "Measured on P4O6 (monoclinic, P21/m): density 2.136 g/cm³ (293 K).", "Measured on P4O6 (P21/m): density 2.135 g/cm³ (294 K, dilatometry).", "Measured on P4O6 (P21/m): formation enthalpy -1640.1 kJ/mol (298 K).", "Measured on P4O6 (P21/m): formation enthalpy -1640 kJ/mol (298 K, relative to white phosphorus).", "Measured on P4O6 (P21/m): formation enthalpy -1.6998 eV/atom (298 K).", "Measured on P2O3 (P21/m): volume 16.60 Å³/atom (diffraction)."], "structure": {"cell": {"a": 7.962, "b": 4.416, "c": 8.155, "beta": 102.82}, "sites": [["P", "2a", 0.0899, 0, 0.1129], ["P", "2a", 0.1214, 0.5478, 0.5689], ["P", "2a", 0.3793, 0.9051, 0.9291], ["P", "2a", 0.4102, 0.432, 0.387], ["O", "2a", 0.0496, 0.8916, 0.556], ["O", "2a", 0.038, 0.2123, 0.9405], ["O", "2a", 0.2367, 0.5827, 0.4232], ["O", "2a", 0.2687, 0.866, 0.0782], ["O", "2a", 0.442, 0.2538, 0.9586], ["O", "2a", 0.4538, 0.2072, 0.5547]], "relaxed_in": "r²SCAN+rVV10", "before_relaxation": {"source": "a guess, made by putting other elements into another crystal's structure, and relaxing or resizing it with learned potentials", "space_group": "P2_1", "cell": {"a": 8.043, "b": 4.456, "c": 8.804, "beta": 104.13}, "sites": [["P", "2a", 0.0946, 0, 0.1037], ["P", "2a", 0.1165, 0.5399, 0.5807], ["P", "2a", 0.3798, 0.9296, 0.9309], ["P", "2a", 0.3961, 0.4869, 0.4071], ["O", "2a", 0.005, 0.8424, 0.566], ["O", "2a", 0.0318, 0.2123, 0.9442], ["O", "2a", 0.2518, 0.6563, 0.4791], ["O", "2a", 0.2697, 0.8737, 0.0643], ["O", "2a", 0.4398, 0.275, 0.968], ["O", "2a", 0.4637, 0.256, 0.5595]]}}, "notes_on_the_results": {"notes": ["The crystal's relaxation moved far from the starting structure.", "Through its 3 O, each P shares corners with 3 P (P–O–P 131 to 136°).", "The strongest bonds, judged by their lengths, form layers, and the shortest contact between those is P–O at 3.14 Å.", "Another structure of this formula, one built by analogy with a form of As₂O₃, in space group P2_1/c, lies 2 meV per atom above the crystal, which counts as a tie, and its volume is about 5% larger.", "Another structure of this formula, a measured one (COD 1537463) in space group P2_1/m, made of separate P₄O₆ molecules, lies 26 meV per atom above the crystal.", "No moments survive from a start with parallel spins.", "The band gap is indirect, from Γ to a point near k = (0.52, 0.21, −0.47). The least direct gap lies at Γ. Here k is in the reciprocal axes of the conventional cell."]}, "run_times": {"relaxation_and_ground_state": ["The learned potential PET-MAD, first guess at the structure, which DFT may not use (20 atoms): 16 s on 4 vCPUs (AMD EPYC).", "r²SCAN+rVV10 single point, 2 runs (20 atoms, 32 k-points, spin-polarised): 9 to 10 s each on 16 vCPUs (AMD EPYC).", "r²SCAN+rVV10 relaxation, 7 runs (20 atoms): from 8 s (32 k-points, 2 steps) to 21 s (32 k-points, 15 steps) on 16 vCPUs (AMD EPYC), summing to 90 s.", "r²SCAN+rVV10 single point with band energies, 3 runs (20 atoms, 36 k-points): from 7 s (bands at 15 k-points) to 19 s (bands at 93 k-points) on 16 vCPUs (AMD EPYC), summing to 34 s.", "Together these used 39 vCPU-minutes."]}}